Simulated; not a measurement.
{"formula": "Y2O2S", "space_group": "P-3m1", "property": "point defect", "of": {"defect": "Mg on Y's site"}, "method": {"name": "DD-RSH-CAM supercell at one k-point, with the atoms held where r²SCAN left them after a search in PBEsol, and corrected for its size", "program": "VASP 6.6.1, with our DFT code for the band gap and the permittivities, and pydefect 0.10.1 for the correction", "known_error": "Four deep acceptors' levels were 0.4 to 1.2 eV deeper than measured."}, "notes": ["Charges from +1 to −1 were calculated, in a supercell of 60 atoms whose images lie 10.1 Å apart. There, at one mean-value k-point, away from Γ, VASP relaxed eight defect structures with PBEsol, and then, with r²SCAN, the best at each charge that the defect held. A relaxation stops, often at its first step in the second functional, once it is predicted to gain under 4 meV more in the first or 8 meV in the second, and that gain is counted. One that runs out of steps may have up to 50 meV left. The size correction (after Kumagai and Oba) uses a static permittivity of 13.1 to 13.6 by axis.", "Only the nearest neighbours are listed, so longer bonds may be left out.", "In our tests on nine oxides of Zn, Cd or main-group metals, DD-RSH-CAM's gap was always wider than the measured one, by 0.7 eV on average. So this gap may be too wide, and levels may lie nearer one edge or both than is given.", "The remaining notes are on the crystal's structure and ground state.", "The gap in r²SCAN is typically 20 to 30% too narrow, by our tests."], "values": {"host_band_gap_eV": 4.88, "stable_charges": [0, -1], "further_charges_may_be_stable": true, "transition_levels": [{"charges": "0/-1", "above_valence_band_eV": 0.66, "below_conduction_band_eV": 4.22}]}, "structure": {"cell": {"a": 3.792, "c": 6.6}, "sites": [["Y", "2d", "1/3", "2/3", 0.2831], ["O", "2d", "1/3", "2/3", 0.6292], ["S", "1a", 0, 0, 0]], "relaxed_in": "r²SCAN", "starting_structure": "a calculated one from the Materials Project"}, "ground_state": {"method": "r²SCAN", "program": "our DFT code", "energy_above_hull_meV_per_atom": 0, "magnetic_order": "none"}, "notes_on_the_results": {"notes": ["VASP then ran DD-RSH-CAM on three of the defect's structures and on the perfect cell, with the atoms held. Those are the states that were stable in r²SCAN or might become so, and the hybrid hasn't tested any other charge. The valence-band top is the perfect cell's highest level, moved by r²SCAN's step from its k-point to the true top, and the gap of 4.9 eV is DD-RSH-CAM's by our DFT code. DD-RSH-CAM's share of exact exchange falls from 100% at short range to 21% at long range, which is the inverse of the crystal's electronic permittivity, and is half way between at 0.3 Å.", "As the Fermi level rises through the gap, the defect's charge goes from 0 to −1. (0/−1) lies 0.66 eV above the valence-band top and 4.22 eV below the conduction-band bottom. No positive state was found to be stable in the gap (but no starting structure put a second hole into the first one's distortion).", "Counting from the valence-band top, the study from r²SCAN's energies, in HSE06's gap of 4.1 eV, has (0/−1) at 0.51 eV. That puts (0/−1) 3.63 eV below HSE06's conduction-band bottom. That study's energy at a charge of 0 isn't plain r²SCAN's, whose self-interaction tends to spread a carrier. The trapped hole's energy is taken from its orbital, as calculated in the same structure without that carrier.", "At a charge of −1, it has 4 O at 2.10 to 2.14 Å and 3 S at 3.06 Å, where Y had 4 O at 2.27 Å and 3 S at 2.88 Å, and lies 0.3 Å off the site. At a charge of 0, with one unpaired electron and 64% of the atoms' spin on two S, it has 4 O at 2.06 to 2.13 Å and 2 S at 3.07 Å, where Y had 4 O at 2.27 Å and 3 S at 2.88 Å (of which 1 S is now 3.09 Å away), and lies 0.3 Å off the site.", "With self-interaction taken out, the study in r²SCAN traps a hole 0.51 eV from the valence-band top, at a charge of 0. Methods can differ by half an eV or more on such a carrier, even on one structure."]}, "run_times": {"this_property": ["Our DFT code, r²SCAN DFPT permittivity and Born charges with their ground state (5 atoms, 144 k-points, further k-points of its own for the field's response): 10 s on 4 vCPUs (AMD EPYC).", "Our DFT code, RPA@r²SCAN dielectric matrix at one q-point with its ground state (5 atoms, 9 k-points, 738 empty bands, 150 eV screening cutoff): 6 s on 4 vCPUs (AMD EPYC).", "Our DFT code, DD-RSH-CAM single point (5 atoms, 75 k-points): 9 s on 16 vCPUs (AMD EPYC).", "Our DFT code, DD-RSH-CAM's screened stand-in single point with band energies (5 atoms, 75 k-points, bands at 3 k-points): 13 s on 16 vCPUs (AMD EPYC).", "Our DFT code, r²SCAN single point (5 atoms, 144 k-points): 5 s on 4 vCPUs (Intel Xeon).", "Our DFT code, HSE06 single point with band energies (5 atoms, 75 k-points, bands at 3 k-points): 10 s on 16 vCPUs (AMD EPYC).", "Our DFT code, r²SCAN single point with band energies (5 atoms, 288 k-points, bands at 4 k-points): 6 s on 4 vCPUs (AMD EPYC).", "Our DFT code, r²SCAN DFPT Γ-point phonons, permittivity and Born charges with their ground state (5 atoms, 144 k-points, further k-points of its own for the field's response): 19 s on 4 vCPUs (AMD EPYC).", "pydefect, finite-size charge corrections, 15 runs: 2 to 4 s each on 4 vCPUs (Intel Xeon), summing to 35 s.", "Its runs, timed or not, include those on the perfect crystal, and the semilocal search for the defect's structures."]}}